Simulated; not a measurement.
{"material": "amorphous B₈₀N₁₅H₅ at 2.485 g/cm³", "family": "covalent amorphous films", "design": {"base": "B", "second": "H", "second_percent": 5, "third": "N", "third_percent": 15, "fourth": null, "fourth_percent": 0, "packing": 92}, "nominal_atomic_percent": {"B": 80.0, "H": 5.0, "N": 15.0}, "method": "One cell of this glass, which learned potentials quenched from the melt and DFT then relaxed. One cell's values scatter about the glass's. Springs hindered gas molecules from forming while it was hot, and where there is Si they also hinder any O from bonding to C or H. The density is an input. So fast a quench leaves far more dangling bonds than a real film has, and the composition may really crystallise or unmix. VASP then calculated the cells in r²SCAN+rVV10 at one k-point, without spin. A cell counts as relaxed if no force is over 0.15 eV/Å. A learned potential proposes how the ions follow a strain or a field, and directions in which it slides are pinned. That can leave one cell's modulus a fifth too high. The moduli are Voigt's averages, an upper bound. Neighbours are counted within 0.4 Å of the sum of their covalent radii but not across four-membered rings, and their means are over the atoms other than hydrogen. The mean bond length averages each kind of bond's median, and leaves out bonds to hydrogen. The formation energy is from the elements' crystals and molecules, whose runs had their own cutoff and k-meshes, with no correction. The electrons' responses are plain r²SCAN's. The spectrum is of independent electrons on a finer mesh, with the empty bands raised by HSE06's shift. The index is at 633 nm, from ε∞ in a finite field, with that spectrum's dispersion. A defect's absorption can pull a cell's index below √ε∞.", "check_against_measurements": {"summary": "Against measurements on deposited films, at their measured densities, this method's mean error, and its root-mean-square error in a change, were: Young's modulus 15% high and 31% (9 cases, and 4 with no value); index 31% high and 76% (10 cases, and 7 with no value); dielectric constant κ 4% low and 23% (13 cases, and 1 with no value). Over amorphous materials of all sorts, they were 1% high and 2% for 50 bond lengths, and 1% high and 13% for 53 coordination numbers. The index did no better than predicting no change. No formation energy or thermal conductivity was compared.", "properties": {"Young's modulus": {"bar": "missed, with an error in a change of 31%, against a bar of 22% and 143% for predicting no change", "least_change_taken_as_resolved": "37%"}, "dielectric constant κ": {"bar": "missed, with an error in a change of 23%, against a bar of 15% and 40% for predicting no change", "least_change_taken_as_resolved": "27%"}, "mean bond length": {"bar": "missed, with an error in a change of 2.7% among films, against a bar of 2% and 22% for predicting no change", "least_change_taken_as_resolved": "4%"}, "mean coordination number": {"bar": "missed, with an error in a change of 13% (15% among films), against a bar of 10% and 69% for predicting no change", "least_change_taken_as_resolved": "17%"}}, "failed": {"refractive index": "an error in a change of 76%, against a bar of 3.5% and 18% for predicting no change"}}, "doubts": ["Its gap in r²SCAN is under 0.25 eV on the spectrum's finer mesh, and defect levels often inflate such a cell's ε∞, which here is 11.6."], "atoms_in_the_cell": {"B": 83, "H": 5, "N": 16}, "density_g_per_cm3": 2.485, "youngs_modulus_gpa": 350.442, "mean_coordination": 5.202, "mean_bond_length_angstrom": 1.722, "formation_energy_ev_per_atom": -0.087, "pressure_gpa": 2.869, "bulk_modulus_gpa": 196.232, "shear_modulus_gpa": 145.731, "electronic_dielectric_constant": 11.618, "hse06_gap_between_levels_at_gamma_ev": 0.651, "failures": [], "structure_from_the_learned_potential": {"cubic_cell_side_angstrom": 9.096, "positions_angstrom": {"B": [[2.026, 4.293, 2.672], [5.836, 0.85, 2.438], [3.812, 8.818, 2.736], [3.363, 4.884, 1.808], [4.65, 7.23, 5.179], [2.053, 6.825, 3.373], [4.932, 6.425, 7.906], [6.888, 5.605, 5.881], [2.239, 6.346, 8.108], [3.827, 2.197, 2.535], [2.256, 9.045, 1.872], [4.472, 4.099, 4.93], [3.116, 7.819, 5.732], [7.839, 7.338, 8.601], [2.434, 8.523, 3.742], [0.885, 2.911, 5.692], [3.722, 7.308, 3.714], [7.978, 4.213, 1.2], [4.184, 4.856, 6.565], [3.68, 3.8, 3.178], [3.461, 4.042, 0.314], [4.486, 1.299, 7.707], [0.337, 6.517, 6.312], [8.676, 1.849, 8.82], [2.481, 7.92, 7.453], [6.774, 5.031, 2.949], [7.75, 1.723, 4.575], [1.794, 7.278, 1.633], [1.308, 6.118, 0.474], [5.093, 5.659, 5.37], [8.409, 3.588, 8.647], [4.275, 8.037, 7.018], [7.305, 8.867, 0.476], [2.517, 5.105, 6.891], [0.682, 1.117, 7.846], [6.606, 6.619, 7.467], [0.032, 7.813, 7.487], [2.314, 1.644, 1.642], [2.405, 4.093, 4.384], [7.271, 3.835, 5.748], [7.944, 5.897, 2.009], [6.682, 4.174, 8.808], [3.338, 6.455, 2.194], [9.062, 7.073, 2.22], [6.178, 8.402, 1.773], [4.566, 3.673, 1.649], [1.83, 4.402, 0.953], [3.823, 2.311, 0.792], [8.58, 5.701, 3.597], [6.153, 6.346, 1.756], [8.548, 7.913, 5.837], [1.037, 8.189, 2.859], [5.833, 2.919, 5.444], [2.178, 2.756, 0.22], [5.731, 0.402, 5.624], [3.43, 7.876, 1.13], [5.662, 0.385, 0.565], [1.461, 5.312, 5.545], [0.069, 4.666, 7.526], [6.123, 4.588, 4.537], [8.2, 6.422, 5.086], [6.062, 4.452, 1.287], [1.246, 0.401, 5.978], [1.144, 3.021, 1.847], [6.119, 5.839, 9.083], [0.261, 6.276, 8.21], [8.055, 1.727, 2.079], [3.689, 5.207, 8.195], [1.311, 5.335, 3.821], [2.039, 6.645, 6.351], [2.281, 2.351, 7.556], [8.582, 3.92, 3.594], [3.623, 7.37, 8.59], [4.587, 3.229, 6.551], [7.576, 7.378, 1.242], [9.092, 0.052, 3.785], [0.212, 4.906, 0.2], [4.733, 7.4, 2.26], [7.435, 4.519, 7.317], [6.319, 3.154, 7.179], [2.234, 2.613, 3.185], [6.965, 7.371, 5.769], [7.483, 8.233, 7.227]], "H": [[7.202, 0.284, 7.205], [6.437, 1.934, 2.271], [6.182, 8.194, 4.021], [6.763, 2.091, 7.497], [3.164, 0.812, 5.187]], "N": [[3.603, 2.269, 7.074], [5.912, 8.141, 5.01], [9.089, 0.046, 5.243], [6.382, 1.58, 5.067], [8.409, 3.102, 4.945], [4.954, 0.261, 6.816], [1.164, 1.776, 6.638], [4.714, 1.291, 0.042], [4.545, 0.983, 2.955], [8.258, 1.062, 3.345], [8.035, 1.075, 0.765], [1.895, 2.771, 4.63], [8.654, 3.174, 2.183], [1.175, 4.206, 6.574], [1.193, 8.8, 7.478], [2.508, 0.024, 5.154]]}}, "structure_relaxed_by_dft": {"cubic_cell_side_angstrom": 9.096, "positions_angstrom": {"B": [[1.987, 4.319, 2.657], [5.829, 0.784, 2.527], [3.798, 8.854, 2.727], [3.344, 4.885, 1.808], [4.689, 7.254, 5.17], [2.06, 6.819, 3.312], [4.988, 6.223, 7.483], [6.861, 5.615, 6.023], [2.348, 6.339, 8.077], [3.833, 2.204, 2.567], [2.259, 9.049, 1.811], [4.443, 4.123, 4.999], [3.125, 7.852, 5.672], [7.791, 7.367, 8.578], [2.391, 8.53, 3.691], [0.838, 2.928, 5.664], [3.703, 7.326, 3.706], [8.004, 4.239, 1.125], [4.099, 4.749, 6.584], [3.668, 3.837, 3.203], [3.483, 4.03, 0.325], [4.516, 1.27, 7.74], [0.299, 6.527, 6.368], [8.661, 1.857, 8.795], [2.534, 7.92, 7.411], [7.046, 4.852, 3.427], [7.765, 1.741, 4.551], [1.808, 7.303, 1.525], [1.331, 6.191, 0.345], [5.097, 5.705, 5.6], [8.454, 3.621, 8.642], [4.294, 8.063, 6.976], [7.248, 8.897, 0.38], [2.483, 5.076, 6.848], [0.686, 1.112, 7.828], [6.791, 6.052, 7.826], [0.096, 7.844, 7.486], [2.309, 1.658, 1.636], [2.31, 4.116, 4.316], [7.296, 3.806, 5.8], [7.599, 5.79, 1.993], [6.617, 4.255, 8.725], [3.356, 6.458, 2.167], [8.775, 7.16, 2.459], [6.18, 8.364, 1.87], [4.613, 3.688, 1.704], [1.844, 4.403, 0.935], [3.855, 2.309, 0.808], [8.522, 5.806, 3.558], [6.048, 6.518, 1.488], [8.569, 7.97, 5.864], [1.043, 8.162, 2.763], [5.844, 2.9, 5.507], [2.183, 2.752, 0.226], [5.777, 0.415, 5.626], [3.499, 7.878, 1.078], [5.666, 0.343, 0.529], [1.335, 5.395, 5.503], [0.102, 4.673, 7.526], [6.102, 4.591, 4.735], [8.179, 6.456, 5.129], [6.121, 4.542, 1.327], [1.298, 0.437, 5.934], [1.139, 3.032, 1.828], [5.687, 5.703, 9.067], [0.066, 6.294, 8.205], [8.134, 1.7, 2.03], [3.733, 5.211, 8.215], [1.239, 5.396, 3.771], [2.033, 6.637, 6.361], [2.278, 2.314, 7.579], [8.353, 3.821, 3.535], [3.774, 7.262, 8.493], [4.574, 3.162, 6.574], [7.558, 7.398, 1.283], [0.026, 0.032, 3.743], [0.271, 4.918, 0.184], [4.717, 7.445, 2.264], [7.495, 4.504, 7.305], [6.339, 3.15, 7.259], [2.217, 2.63, 3.184], [7.0, 7.459, 5.775], [7.57, 8.387, 7.234]], "H": [[7.46, 0.476, 7.22], [6.406, 1.839, 2.302], [6.196, 8.241, 3.977], [6.783, 2.088, 7.584], [3.221, 0.825, 5.113]], "N": [[3.6, 2.202, 7.092], [5.939, 8.161, 4.985], [0.093, 0.003, 5.201], [6.419, 1.584, 5.072], [8.43, 3.088, 4.969], [5.035, 0.258, 6.836], [1.16, 1.793, 6.621], [4.706, 1.286, 0.062], [4.524, 0.978, 3.018], [8.296, 1.063, 3.328], [8.039, 1.07, 0.734], [1.875, 2.793, 4.63], [8.655, 3.159, 2.129], [1.152, 4.243, 6.531], [1.271, 8.822, 7.519], [2.533, 0.064, 5.101]]}}, "run_times": ["melt and quenches on learned NEPs in LAMMPS, and an anneal on PET-MAD-S 1.6, 6 runs (102 to 106 atoms): 6,158 to 8,318 s each on 4 vCPUs (AMD EPYC).", "r²SCAN+rVV10 relaxation in VASP, 6 runs (102 to 106 atoms): 520 to 924 s each on 16 vCPUs (AMD EPYC, Intel Xeon).", "r²SCAN response to a field in VASP, with no result, 2 runs: 1,377 to 2,545 s each on 16 vCPUs (Intel Xeon).", "r²SCAN+rVV10 elastic constants in VASP, 5 runs (102 to 104 atoms): 440 to 1,551 s each on 16 vCPUs (AMD EPYC, Intel Xeon).", "HSE06 levels in VASP, 4 runs (102 to 104 atoms): 33 to 65 s each on 16 vCPUs (AMD EPYC, Intel Xeon).", "r²SCAN optical spectrum in VASP, 4 runs (102 to 104 atoms): 134 to 376 s each on 16 vCPUs (AMD EPYC, Intel Xeon).", "r²SCAN response to a field in VASP, 2 runs (102 to 104 atoms): 777 to 1,132 s each on 16 vCPUs (AMD EPYC).", "r²SCAN+rVV10 force constants in VASP, 2 runs (102 to 104 atoms): 578 to 610 s each on 16 vCPUs (AMD EPYC).", "r²SCAN+rVV10 elastic constants in VASP, with no result: 331 s on 16 vCPUs (Intel Xeon)."]}